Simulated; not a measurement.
{"formula": "CaZn2Ti2O7", "space_group": "Imm2", "property": "electric field gradients and quadrupole couplings", "method": {"name": "r²SCAN", "program": "dft", "known_error": "In our tests on 74 crystals, 83 quadrupole couplings of various elements lay typically 10% from the measured ones, and within 25% four times in five, though small ones can be far off."}, "notes": ["The gradients are for atoms at rest. Vzz is the tensor's principal value of largest size. A coupling is the size of eQVzz/h, for the isotope's tabulated quadrupole moment Q (Stone, IAEA, INDC(NDS)-0833, 2021). A site's number counts its element's sites in the structure's order.", "The remaining notes are on the crystal's structure and ground state.", "In a wide-gap oxide of Ti, V, Nb, Ta, Mo or W, the gap in r²SCAN is typically 0 to 15% below the measured edge of absorption, by our tests."], "caution": "Some of these results are doubtful; see the notes after them.", "structure": {"cell": {"a": 3.569, "b": 16.103, "c": 4.915}, "sites": [["Ca", "2a", 0, 0, 0], ["Zn", "4d", 0, 0.2799, 0.4422], ["Ti", "4d", 0, 0.389, 0.939], ["O", "2b", 0, 0.5, 0.8087], ["O", "4d", 0, 0.1166, 0.3151], ["O", "4d", 0, 0.2665, 0.8498], ["O", "4d", 0, 0.3985, 0.3032]], "relaxed_in": "r²SCAN", "starting_structure": "a calculated one from the Alexandria database"}, "values": {"sites": {"Ca": {"Vzz_1e21_V_per_m2": 1.41, "asymmetry": 0.85, "isotope": "43Ca", "quadrupole_coupling_size_MHz": 1.39, "highest_NQR_line_MHz": 0.276}, "Zn": {"Vzz_1e21_V_per_m2": -4.66, "asymmetry": 0.96, "Vzz_axis": "along a", "isotope": "67Zn", "quadrupole_coupling_size_MHz": 13.7, "highest_NQR_line_MHz": 3.66}, "Ti": {"Vzz_1e21_V_per_m2": -3.94, "asymmetry": 0.74, "isotope": "49Ti", "quadrupole_coupling_size_MHz": 23.5, "highest_NQR_line_MHz": 4.75}, "O1": {"Vzz_1e21_V_per_m2": -3.47, "asymmetry": 0.78, "isotope": "17O", "quadrupole_coupling_size_MHz": 2.15, "highest_NQR_line_MHz": 0.588}, "O2": {"Vzz_1e21_V_per_m2": 2.7, "asymmetry": 0.93, "isotope": "17O", "quadrupole_coupling_size_MHz": 1.67, "highest_NQR_line_MHz": 0.447}, "O3": {"Vzz_1e21_V_per_m2": -1.92, "asymmetry": 0.15, "isotope": "17O", "quadrupole_coupling_size_MHz": 1.19, "highest_NQR_line_MHz": 0.356}, "O4": {"Vzz_1e21_V_per_m2": 3.71, "asymmetry": 0.39, "isotope": "17O", "quadrupole_coupling_size_MHz": 2.3, "highest_NQR_line_MHz": 0.67}}}, "ground_state": {"method": "r²SCAN", "program": "dft", "energy_above_hull_meV_per_atom": 58, "magnetic_order": "none"}, "notes_on_the_results": {"notes": ["Where the asymmetry is near 1, Vzz's sign and axis say little."]}, "run_times": {"this_property": ["r²SCAN single point with electric field gradients (12 atoms, 288 k-points): 23 s on 4 vCPUs (AMD EPYC)."]}}